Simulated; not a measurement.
{"formula": "RbCaH3", "space_group": "Pm-3m", "property": "electric field gradients and quadrupole couplings", "method": {"name": "r²SCAN", "program": "dft", "known_error": "In our tests on 74 crystals, 83 quadrupole couplings of various elements lay typically 10% from the measured ones, and within 25% four times in five, though small ones can be far off."}, "notes": ["The gradients are for atoms at rest. Vzz is the tensor's principal value of largest size. A coupling is the size of eQVzz/h, for the isotope's tabulated quadrupole moment Q (Stone, IAEA, INDC(NDS)-0833, 2021).", "Our tests had no ²H.", "The remaining notes are on the crystal's structure and ground state.", "The gap in r²SCAN is typically 20 to 30% too narrow, by our tests."], "values": {"sites": {"Rb": {"Vzz_1e21_V_per_m2": 0.0}, "Ca": {"Vzz_1e21_V_per_m2": 0.0}, "H": {"Vzz_1e21_V_per_m2": 0.42, "asymmetry": 0.0, "Vzz_axis": "along ⟨100⟩ (towards a neighbouring Ca)", "isotope": "2H", "quadrupole_coupling_size_MHz": 0.029, "highest_NQR_line_MHz": 0.022}}}, "structure": {"cell": {"a": 4.515}, "sites": [["Rb", "1a", 0, 0, 0], ["Ca", "1b", 0.5, 0.5, 0.5], ["H", "3c", 0, 0.5, 0.5]], "relaxed_in": "r²SCAN", "starting_structure": "a measured one from the Crystallography Open Database"}, "ground_state": {"method": "r²SCAN", "program": "dft", "energy_above_hull_meV_per_atom": 9, "magnetic_order": "none"}, "notes_on_the_results": {"notes": ["Among the atoms of H, Vzz lies along 3 different directions."]}, "run_times": {"this_property": ["r²SCAN single point with electric field gradients (5 atoms, 500 k-points): 3 s on 4 vCPUs (AMD EPYC)."]}}